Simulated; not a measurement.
{"formula": "Lu5Ge3", "space_group": "P6_3/mcm", "property": "relaxed structure and ground state", "method": {"name": "revPBE+D3", "program": "dft", "in_general": "The crystal is relaxed with density functional theory in a plane-wave PAW code, using revPBE+D3, with spin. That is revPBE, a GGA functional, with the D3(BJ) correction for dispersion forces. DFT starts from a learned potential's guess (PET-MAD or PET-OMat) where that lies near the starting structure, and from the starting structure too where the guess goes far. A few collinear magnetic orders are tried wherever a moment survives, and the relaxation keeps the starting symmetry unless such an order lowers it. All this is at 0 K, for perfectly ordered crystals, without zero-point energy, spin–orbit coupling or a Hubbard U."}, "values": {"volume_Å3_per_atom": 22.12, "density_g_per_cm3": 10.25, "formation_energy_eV_per_atom": -0.857, "band_gap_eV": 0.0, "magnetic_order": "none"}, "structure": {"cell": {"a": 8.193, "c": 6.089}, "sites": [["Lu", "4d", "1/3", "2/3", 0], ["Lu", "6g", 0.2397, 0, 0.25], ["Ge", "6g", 0.6051, 0, 0.25]], "relaxed_in": "revPBE+D3", "starting_structure": "a calculated one from the Materials Project", "before_relaxation": {"space_group": "P6_3/mcm", "cell": {"a": 8.233, "c": 6.204}, "sites": [["Lu", "4d", "1/3", "2/3", 0], ["Lu", "6g", 0.2412, 0, 0.25], ["Ge", "6g", 0.6064, 0, 0.25]]}}, "notes_on_the_results": {"notes": ["Relaxed Lu₅Ge₃: space group P6_3/mcm, 16 atoms in the primitive cell, 22.12 Å³ per atom, 10.25 g/cm³", "Neighbours: Lu1 has 6 Ge at 2.94 Å and 8 Lu (2 at 3.04 and 6 at 3.53 Å). Lu2 has 5 Ge (2 at 2.82, 1 at 2.99 and 2 at 3.30 Å) and 10 Lu (2 at 3.40, 4 at 3.53 and 4 at 3.62 Å). Ge has 9 Lu at 2.82 to 3.30 Å. The shortest Ge–Ge distance is 3.50 Å.", "Formation energy: −0.857 eV per atom, from hcp Lu (space group P6_3/mmc) and Ge (space group Fd-3m).", "Magnetism: no moments. No lower state came from starting with parallel or opposed spins.", "Band gap (revPBE+D3): none, so it is a metal. The density of states at the Fermi level, averaged over about 0.1 eV, is 0.45 per eV per atom."]}, "run_times": {"this_calculation": ["revPBE+D3 single point, 9 runs (16 atoms): from 10 s (150 k-points, light settings) to 42 s (150 k-points, spin-polarised, light settings) on 4 vCPUs (AMD EPYC), summing to 3.6 min.", "revPBE+D3 single point, 2 runs (32 atoms, 75 k-points, spin-polarised, light settings): 33 to 54 s each on 16 vCPUs.", "revPBE+D3 relaxation (16 atoms, 150 k-points, 5 steps): 11 s on 16 vCPUs (AMD EPYC).", "revPBE+D3 single point with band energies (16 atoms, 175 k-points, bands at 78 k-points): 11 s on 16 vCPUs (AMD EPYC).", "s-dftd3, D3 dispersion energies at several volumes (16 atoms): 1 s on 4 vCPUs (Intel Xeon).", "Together these used 44 vCPU-minutes."]}}